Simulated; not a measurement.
{"formula": "Cs2ReO3Cl3", "space_group": "Pnma", "property": "electric field gradients and quadrupole couplings", "method": {"name": "r²SCAN+rVV10", "program": "dft", "known_error": "In our tests on 74 crystals, 83 quadrupole couplings of various elements lay typically 10% from the measured ones, and within 25% four times in five, though small ones can be far off."}, "notes": ["The gradients are for atoms at rest. Vzz is the tensor's principal value of largest size. A coupling is the size of eQVzz/h, for the isotope's tabulated quadrupole moment Q (Stone, IAEA, INDC(NDS)-0833, 2021). A site's number counts its element's sites in the structure's order. The gradients are calculated with harder PAW data than usual, which can change the gradients at elements other than Re by about a tenth.", "Spin–orbit coupling is left out, which can move the gradients at and beside Re. In our tests it moved some heavy elements' by next to nothing, and Bi's in Bi₂Se₃ by over half.", "The remaining notes are on the crystal's structure and ground state.", "The gap in r²SCAN+rVV10 is typically 20 to 30% too narrow, by our tests."], "values": {"sites": {"Cs1": {"Vzz_1e21_V_per_m2": -1.58, "asymmetry": 0.53, "isotope": "133Cs", "quadrupole_coupling_size_MHz": 0.131, "highest_NQR_line_MHz": 0.027}, "Cs2": {"Vzz_1e21_V_per_m2": 1.87, "asymmetry": 0.18, "isotope": "133Cs", "quadrupole_coupling_size_MHz": 0.155, "highest_NQR_line_MHz": 0.033}, "Re": {"Vzz_1e21_V_per_m2": 21.3, "asymmetry": 0.15, "Vzz_axis": "at 62° to its shortest bond (to O)", "isotope": "187Re", "quadrupole_coupling_size_MHz": 997, "highest_NQR_line_MHz": 298}, "O1": {"Vzz_1e21_V_per_m2": 2.52, "asymmetry": 0.44, "isotope": "17O", "quadrupole_coupling_size_MHz": 1.56, "highest_NQR_line_MHz": 0.451}, "O2": {"Vzz_1e21_V_per_m2": 2.48, "asymmetry": 0.5, "isotope": "17O", "quadrupole_coupling_size_MHz": 1.53, "highest_NQR_line_MHz": 0.441}, "Cl1": {"Vzz_1e21_V_per_m2": 13.8, "asymmetry": 0.01, "isotope": "35Cl", "quadrupole_coupling_size_MHz": 27.2, "highest_NQR_line_MHz": 13.6}, "Cl2": {"Vzz_1e21_V_per_m2": 14.9, "asymmetry": 0.1, "isotope": "35Cl", "quadrupole_coupling_size_MHz": 29.5, "highest_NQR_line_MHz": 14.8}}}, "structure": {"cell": {"a": 10.477, "b": 6.896, "c": 12.474}, "sites": [["Cs", "4c", 0.0365, 0.25, 0.1783], ["Cs", "4c", 0.3406, 0.25, 0.9086], ["Re", "4c", 0.3136, 0.25, 0.5658], ["O", "4c", 0.4174, 0.25, 0.6723], ["O", "8d", 0.1356, 0.5541, 0.9915], ["Cl", "4c", 0.118, 0.25, 0.4447], ["Cl", "8d", 0.1767, 0.0164, 0.6691]], "relaxed_in": "r²SCAN+rVV10", "starting_structure": "a calculated one from the Materials Project"}, "ground_state": {"method": "r²SCAN+rVV10", "program": "dft", "energy_above_hull_meV_per_atom": 0, "magnetic_order": "none"}, "notes_on_the_results": {"notes": ["Among the atoms of Re, Vzz lies along 2 different directions.", "By Löwdin's projections, Re's d orbitals hold 4.68 electrons, and dxy + dx²−y² − (dxz + dyz)/2 − dz² is −0.03, with z along the axis of Vzz. These counts move charge from anions to cations, so they compare only between sites with like neighbours, and to about 0.03 electron. A positive imbalance makes Vzz more positive, but uneven p orbitals, which aren't counted, often outweigh it."]}, "run_times": {"this_property": ["r²SCAN+rVV10 single point with electric field gradients (36 atoms, 54 k-points, 800 eV cutoff): 82 s on 16 vCPUs (AMD EPYC).", "r²SCAN+rVV10 single point (36 atoms, 54 k-points): 38 s on 16 vCPUs (AMD EPYC).", "Together these used 32 vCPU-minutes."]}}